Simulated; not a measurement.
{"formula": "ZrS3", "space_group": "Cmcm", "property": "surface energy and band edges", "of": {"face": "(0 1 0)", "termination": "2 S, with Zr at 1.57 Å beneath it as cut"}, "method": {"name": "r²SCAN+rVV10 on a slab, with HSE06 for the band edges that are marked so", "program": "dft", "known_error": "In our tests on ten faces, ionisation energies were on average 0.4 eV off in HSE06 and 0.8 in r²SCAN, and up to 1.1 and 1.7 too low (MgO), and seven faces' affinities 0.3 and 0.4 eV off on average, and up to 0.9 and 1.2; the surface energy is untested."}, "notes": ["Layers, chains or molecules can stay where the learned potential left them, with forces under the limit, so the outer atoms' moves are unsure.", "The cut breaks no bond between nearest neighbours.", "The slab is bare and stoichiometric. A learned potential (PET-OMat) chose its cut and starting positions, from which r²SCAN+rVV10 relaxed it, with its middle held. A reconstruction may have been missed.", "The remaining notes are on the crystal's structure and ground state.", "The gap in r²SCAN+rVV10 is typically 20 to 30% too narrow, by our tests."], "caution": "The crystal's structure or ground state is in some doubt; see the notes after the results.", "structure": {"cell": {"a": 5.144, "b": 18.237, "c": 3.637}, "sites": [["Zr", "4c", 0, 0.1742, 0.25], ["S", "4c", 0, 0.7233, 0.25], ["S", "8g", 0.2015, 0.9118, 0.25]], "relaxed_in": "r²SCAN+rVV10", "starting_structure": "a calculated one from the Alexandria database", "slab": {"atoms": 24, "thickness_A": 27.4, "surface_cell": {"a": 3.64, "b": 5.14, "gamma": 90.0}}}, "values": {"surface_energy_J_per_m2": 0.14, "cleavage_energy_meV_per_A2": 18.0, "ionisation_energy_eV": 6.12, "electron_affinity_eV": 4.86, "ionisation_energy_hse06_eV": 6.46, "electron_affinity_hse06_eV": 4.64, "gap_at_face_eV": 1.26, "tensile_surface_stress_averaged_over_directions_N_per_m": -0.1, "outer_atoms_move_out_from_slab_middle_A": {"S": 0.01}}, "ground_state": {"method": "r²SCAN+rVV10", "program": "dft", "energy_above_hull_meV_per_atom": 7, "magnetic_order": "none"}, "notes_on_the_results": {"notes": ["The remaining notes are on the crystal's structure and ground state.", "The crystal lies 7 meV per atom above another structure of this formula, one from the Materials Project in space group P2_1/m."]}, "run_times": {"this_property": ["The learned potential PET-OMat, first guess at the structure, which DFT may not use (8 atoms): 8 s on 4 vCPUs (Intel Xeon).", "The learned potential PET-OMat, screening and relaxations of candidate slabs, 3 runs (at most 128 atoms): from 41 s (1 face) to 2.5 min (13 faces) on 16 vCPUs, summing to 4.9 min.", "r²SCAN+rVV10 relaxation in a fixed cell, 10 runs (cell with vacuum): from 7 s (16 atoms, 20 k-points, 4 steps) to 51 s (64 atoms, 5 k-points, 6 steps) on 16 vCPUs, summing to 3.8 min.", "r²SCAN+rVV10 single point, 8 runs: from 5 s (8 atoms, 66 k-points) to 34 s (24 atoms, 8 k-points, cell with vacuum) on 4 vCPUs (Intel Xeon), summing to 2.1 min.", "r²SCAN+rVV10 single point, 10 runs (cell with vacuum): from 6 s (24 atoms, 12 k-points) to 44 s (64 atoms, 6 k-points) on 16 vCPUs, summing to 2.8 min.", "r²SCAN+rVV10 single point with band energies, 5 runs (cell with vacuum): from 16 s (24 atoms, 24 k-points, bands at 33 k-points) to 58 s (64 atoms, 6 k-points, bands at 15 k-points) on 16 vCPUs (Intel Xeon), summing to 3.5 min.", "r²SCAN+rVV10 single point with band energies, 2 runs (8 atoms, bands at 1 k-point): 5 s (48 k-points) and 6 s (96 k-points) on 4 vCPUs (Intel Xeon).", "HSE06 single point with band energies (8 atoms, 96 k-points, bands at 1 k-point): 18 s on 16 vCPUs (AMD EPYC).", "HSE06 single point, 5 runs (cell with vacuum): from 25 s (16 atoms, 12 k-points) to 1.7 min (40 atoms, 4 k-points) on 16 vCPUs, summing to 4.7 min.", "Together these used 5.5 vCPU-hours.", "These runs were for 5 cuts of its faces together."]}}